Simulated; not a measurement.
{"formula": "Ti4VN5", "space_group": "C2/m", "property": "electric field gradients and quadrupole couplings", "method": {"name": "r²SCAN", "program": "dft", "known_error": "In our tests on 74 crystals, none a known magnet or with a U, 83 quadrupole couplings lay typically 10% from the measured ones, but small ones can be far off, and in four salts with nearly degenerate d orbitals Fe's Mössbauer splittings were mostly 1.6 to 3 times too large."}, "notes": ["The gradients are for atoms at rest. Vzz is the tensor's principal value of largest size. A coupling is the size of eQVzz/h, for the isotope's tabulated quadrupole moment Q (Stone, IAEA, INDC(NDS)-0833, 2021). A site's number counts its element's sites in the structure's order.", "The remaining notes are on the crystal's structure and ground state.", "A non-collinear magnetic order, of which none was calculated, may be lower.", "r²SCAN can give a metal moments that are too large, or that the real one lacks, and can choose the wrong order."], "caution": "Some of these results are doubtful; see the notes after them.", "structure": {"cell": {"a": 9.899, "b": 2.985, "c": 7.311, "beta": 119.56}, "sites": [["Ti", "4i", 0.2041, 0, 0.802], ["Ti", "4i", 0.4029, 0, 0.6045], ["V", "2a", 0, 0, 0], ["N", "2c", 0, 0, 0.5], ["N", "4i", 0.2005, 0, 0.3007], ["N", "4i", 0.3987, 0, 0.1009]], "relaxed_in": "r²SCAN", "starting_structure": "a calculated one from the Alexandria database"}, "values": {"sites": {"Ti1": {"Vzz_1e21_V_per_m2": 0.32, "asymmetry": 0.68, "isotope": "49Ti", "quadrupole_coupling_size_MHz": 1.89, "highest_NQR_line_MHz": 0.385}, "Ti2": {"Vzz_1e21_V_per_m2": 0.39, "asymmetry": 0.62, "isotope": "49Ti", "quadrupole_coupling_size_MHz": 2.33, "highest_NQR_line_MHz": 0.48}, "V": {"Vzz_1e21_V_per_m2": 0.34, "asymmetry": 0.74, "Vzz_axis": "towards a neighbouring N", "isotope": "51V", "quadrupole_coupling_size_MHz": 0.423, "highest_NQR_line_MHz": 0.085}, "N1": {"Vzz_1e21_V_per_m2": 0.21, "asymmetry": 0.96, "isotope": "14N", "quadrupole_coupling_size_MHz": 0.105, "highest_NQR_line_MHz": 0.104}, "N2": {"Vzz_1e21_V_per_m2": 0.66, "asymmetry": 0.46, "isotope": "14N", "quadrupole_coupling_size_MHz": 0.329, "highest_NQR_line_MHz": 0.284}, "N3": {"Vzz_1e21_V_per_m2": -0.84, "asymmetry": 0.2, "isotope": "14N", "quadrupole_coupling_size_MHz": 0.414, "highest_NQR_line_MHz": 0.331}}}, "ground_state": {"method": "r²SCAN", "program": "dft", "energy_above_hull_meV_per_atom": 12, "magnetic_order": "antiferromagnetic"}, "notes_on_the_results": {"notes": ["At V, a coarser mesh of k-points changes the gradient by 10%.", "By Löwdin's projections, V's d orbitals hold 3.70 electrons, and dxy + dx²−y² − (dxz + dyz)/2 − dz² is +0.02, with z along the axis of Vzz. These counts move charge from anions to cations, so they compare only between sites with like neighbours, and to about 0.03 electron. A positive imbalance makes Vzz more positive, but uneven p orbitals, which aren't counted, often outweigh it.", "At Ti1, Ti2, N1, N2 and N3, a coarser mesh of k-points may change the gradient by up to a quarter, or by 0.04 × 10²¹ V/m² where it is small.", "The gradients are those of the magnetic state, whose order, uneven filling of the orbitals or slight distortion can give a site a gradient or an asymmetry that the structure's symmetry forbids. Where it makes a site's atoms differ, the largest is given. Vzz runs from +0.28 to +0.32 at Ti1, from +0.34 to +0.39 at Ti2, from −0.17 to +0.21 at N1 and from −0.84 to −0.78 at N3. An NQR line leaves out the hyperfine field of that order, which would split it.", "Where the asymmetry is near 1, Vzz's sign and axis say little.", "The remaining notes are on the crystal's structure and ground state.", "In its magnetic order, a distortion shifts atoms by up to 0.02 Å, which is averaged out in the structure that is given."]}, "run_times": {"this_property": ["r²SCAN single point with electric field gradients, 2 runs (40 atoms, spin-polarised): 2.6 min (144 k-points) and 5.5 min (294 k-points) on 16 vCPUs (AMD EPYC).", "r²SCAN single point (40 atoms, 320 k-points, spin-polarised): 6.0 min on 16 vCPUs (AMD EPYC).", "Together these used 3.8 vCPU-hours."]}}